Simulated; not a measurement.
{"material": "amorphous SiO₂/largely crystalline HfO₂ with an oxide layer of 50% Dy and 50% Pr", "family": "dipole layers between amorphous silica and largely crystalline hafnia", "design": {"dopant": "Pr", "codopant": "Dy", "share": 50}, "added_cations_1e14_per_cm2": {"Dy": 3.63, "Pr": 3.63}, "method": "Learned potentials made this structure. NEP89 quenched the two films, and PET-MAD relaxed them, and then, with every mass set to 25 u, melted the middle of the stack at 5000 K, held it at 3200 K for 4.5 ps, cooled it to 1400 K in 9 ps and then to 100 K, and relaxed it. r²SCAN in our DFT code at 500 eV (PAW, Γ point, dipole correction) then relaxed it for up to 12 steps, towards 0.12 eV/Å. Atoms tagged 0 stayed where the potentials put them, and those tagged 2 moved as one body. The undoped stacks' and crystalline oxides' values were calculated beforehand in our DFT code, with the same PAW files. A threshold shift is the vacuum step of a blank, which is the same stack with a layer of HfO₂, less this stack's. The learned potential is poor for open 4f shells, so it melted Y in place of Dy, and only the DFT relaxation tells the two apart. There Dy is trivalent, with its 4f electrons held in the core, so their levels are left out of the gap. The learned potential is poor for open 4f shells, so it melted La in place of Pr, and only the DFT relaxation tells the two apart. There Pr is trivalent, with its 4f electrons held in the core, so their levels are left out of the gap.", "check_against_measurements": "This method missed its check: for six elements, differences between mean shifts were 0.32 V off, where 0.25 was allowed and predicting no change gives 0.44. That supports a large change's direction, and not its size. The other quantities are unchecked. Measured with Dy alone, in other stacks: about −0.25 V from a 1 nm cap, of which an unknown share reached the interface (Van Elshocht et al., Journal of Vacuum Science and Technology B 27, 209, 2009). No measured shift was compared for Pr.", "limits": "There is no silicon channel, gate metal or fixed charge, and the layer was put at the interface by hand. The potentials have no explicit long-range electrostatics. PET-MAD's energies favour large dipoles more than r²SCAN's do, so it probably exaggerates differences between layers. The slab's free faces can set its gap. The melt's height is fixed by an assumed volume for each oxide, which the added thickness mostly repeats.", "note": "This is one small glass. Its step scatters from glass to glass by 0.6 to 1.2 V, depending on the layer, so only the mean of many is a prediction. A state's shares are as our DFT code divides it among the atoms, and another division would give other shares.", "caution": "Some of these results are doubtful; see the notes after them.", "zero_of_the_shifts": "The blank only adds HfO₂ to HfO₂, which should shift nothing, yet its vacuum step lies 0.26 ± 0.05 V from that of the stack with no layer, for an unknown cause. So the zero of these shifts is unsure by about that much, and those from the blank were mostly more negative than the measured ones.", "threshold_shift_of_all_cells_V": {"mean": -0.549, "standard_error": 0.068, "cells": 128, "mean_from_the_stack_with_no_layer": -0.284}, "r2SCAN": {"vacuum_step_hafnia_less_silica_eV": -1.432, "slab_gap_eV": 3.47, "highest_filled_state_shares": {"O": 0.95, "Si": 0.0, "Hf": 0.01, "Pr": 0.03, "Dy": 0.01}, "lowest_empty_state_shares": {"O": 0.39, "Si": 0.0, "Hf": 0.6, "Pr": 0.0, "Dy": 0.0}, "threshold_shift_V": 0.684, "largest_force_left_eV_per_angstrom": 0.094, "dopants": {"Dy": {"effective_coordination_number": 5.44, "oxygen_bond_angstrom": 2.271, "share_of_its_oxygens_on_Si": 0.17, "share_of_its_oxygens_on_Hf": 0.75}, "Pr": {"effective_coordination_number": 5.15, "oxygen_bond_angstrom": 2.409, "share_of_its_oxygens_on_Si": 0.31, "share_of_its_oxygens_on_Hf": 0.56}}, "Si_O_Si_bridges": 45, "oxygens_on_one_Si": 6, "O_O_bonds": 0}, "structure_from_the_learned_potentials": {"cell_angstrom": [10.5, 10.5, 29.0], "elements": "O Si Si O Si Si O O O O O O O O Si Si O Si O O Si O Si O O O O O O O O O Si Si Si Si O Si O O O O O O O O O Si Si Si O O Si O Si Si Si O O Si O Si O O O O O O O O Si O O O O Hf O Hf Hf O O Hf O O Hf O O O O O O O O O Hf O O O O Hf Hf O Hf Hf Hf O O Hf O Hf O O Hf Hf Hf O Hf O Hf Hf O Hf O O O O O O O O O O O O Hf O O Hf O O Hf Hf O O Pr O Pr Dy Dy O O O O Dy O O O Pr O O Dy O O Pr", "tags": "00111101010010011110101010000111100000111001111110000100010111100000100121211221211121122222111212121221122221222221121211111112212111122221121211111111111111111111", "positions_angstrom": [[3.792, 8.636, 7.545], [7.759, 6.128, 5.812], [9.637, 1.296, 9.417], [4.995, 9.27, 12.155], [10.449, 8.799, 8.821], [2.204, 9.119, 10.947], [2.529, 9.743, 5.616], [4.537, 5.116, 9.774], [0.84, 8.974, 7.419], [9.576, 7.422, 8.797], [9.82, 1.981, 7.947], [0.315, 0.647, 5.927], [0.933, 8.63, 10.068], [5.934, 2.507, 5.521], [5.158, 8.145, 8.286], [5.528, 0.283, 11.852], [9.71, 3.669, 11.719], [3.192, 0.996, 8.988], [4.212, 1.22, 12.182], [5.305, 6.587, 7.904], [0.241, 2.398, 12.091], [7.894, 6.068, 7.423], [5.486, 4.131, 10.681], [7.062, 10.428, 5.476], [5.984, 3.002, 9.646], [6.581, 5.103, 5.364], [7.075, 1.338, 7.674], [5.059, 8.904, 5.238], [7.426, 7.683, 5.403], [5.407, 8.319, 9.833], [3.185, 7.8, 11.064], [6.079, 0.55, 10.32], [8.459, 3.739, 10.675], [0.003, 4.905, 5.951], [1.467, 10.311, 6.7], [2.9, 5.617, 5.745], [6.392, 8.9, 7.543], [5.436, 4.038, 5.829], [4.422, 3.668, 11.816], [5.484, 6.704, 12.048], [8.381, 2.232, 10.012], [0.161, 3.307, 5.797], [8.515, 2.015, 5.624], [7.042, 4.359, 11.385], [1.731, 9.56, 12.4], [0.169, 1.476, 10.7], [3.008, 2.282, 9.986], [7.528, 9.725, 13.819], [6.06, 1.532, 8.977], [7.073, 1.446, 6.055], [10.377, 5.223, 7.549], [4.625, 1.343, 8.253], [3.629, 8.592, 5.909], [8.801, 4.936, 9.643], [6.535, 8.962, 5.904], [9.963, 1.967, 6.327], [4.356, 5.309, 8.168], [1.871, 2.723, 12.263], [9.2, 5.596, 5.229], [3.33, 2.464, 11.573], [3.031, 10.216, 9.986], [4.794, 7.885, 11.258], [9.557, 10.184, 9.106], [1.372, 5.433, 5.277], [4.016, 4.548, 5.158], [2.956, 5.472, 7.37], [5.168, 4.098, 7.444], [2.117, 0.875, 7.774], [10.26, 1.98, 13.564], [3.246, 7.139, 5.337], [9.157, 5.873, 8.402], [6.727, 0.432, 12.959], [4.287, 7.401, 23.842], [4.303, 3.796, 20.183], [0.789, 10.215, 23.797], [6.065, 0.004, 19.765], [0.732, 9.116, 20.186], [0.789, 3.595, 22.307], [4.289, 8.847, 22.32], [9.708, 3.969, 18.113], [6.041, 5.01, 21.826], [2.531, 5.022, 19.755], [9.634, 9.309, 18.047], [9.691, 6.3, 13.922], [4.288, 3.594, 22.31], [9.202, 6.799, 18.725], [6.661, 9.425, 15.189], [6.041, 10.26, 21.836], [0.788, 4.96, 23.782], [7.786, 10.214, 23.797], [7.791, 4.962, 23.783], [2.539, 5.009, 21.827], [7.771, 4.275, 20.036], [5.968, 1.348, 18.21], [2.488, 10.38, 19.673], [7.786, 2.157, 23.838], [5.818, 9.418, 17.874], [7.786, 7.401, 23.841], [2.617, 3.877, 18.107], [6.038, 6.257, 23.412], [5.816, 0.495, 16.286], [4.286, 2.155, 23.841], [0.789, 8.848, 22.323], [0.785, 2.552, 18.259], [9.678, 5.163, 19.673], [2.539, 2.48, 22.025], [9.539, 7.734, 22.031], [7.788, 8.848, 22.321], [9.537, 10.26, 21.841], [5.902, 5.168, 19.673], [6.038, 7.734, 22.03], [2.538, 10.261, 21.838], [9.538, 6.255, 23.413], [9.537, 1.013, 23.422], [2.538, 6.256, 23.412], [6.273, 6.817, 18.655], [0.59, 7.904, 18.249], [0.788, 2.157, 23.837], [9.566, 0.052, 19.658], [6.038, 1.009, 23.419], [4.118, 6.965, 16.655], [9.797, 1.228, 15.437], [2.517, 8.829, 18.293], [4.385, 9.089, 20.172], [0.81, 3.804, 20.159], [0.665, 2.657, 16.19], [7.851, 1.185, 19.875], [9.537, 2.482, 22.027], [4.292, 10.213, 23.794], [4.039, 6.315, 19.617], [4.289, 4.96, 23.783], [0.552, 7.225, 16.452], [1.052, 6.29, 19.429], [0.83, 1.132, 19.822], [4.391, 7.878, 18.363], [9.539, 5.009, 21.825], [6.036, 2.481, 22.026], [7.787, 3.596, 22.308], [2.539, 7.735, 22.03], [5.787, 3.998, 18.061], [4.228, 2.478, 18.445], [2.538, 1.011, 23.42], [7.703, 9.13, 20.029], [0.788, 7.401, 23.842], [0.404, 8.528, 14.091], [7.745, 8.409, 12.946], [4.299, 8.05, 14.52], [2.606, 1.578, 15.51], [7.839, 2.601, 18.148], [0.862, 0.042, 15.448], [2.856, 3.854, 14.967], [4.121, 10.314, 15.413], [2.543, 1.281, 17.926], [7.769, 8.181, 17.949], [6.103, 6.124, 14.718], [2.29, 7.075, 14.282], [9.674, 1.34, 17.898], [4.713, 4.713, 15.813], [7.663, 1.538, 16.079], [4.19, 1.082, 19.929], [7.517, 6.324, 13.165], [8.988, 10.188, 14.329], [4.6, 2.237, 16.356], [0.962, 5.293, 15.097]]}, "structure_after_r2SCAN": {"cell_angstrom": [10.5, 10.5, 29.0], "elements": "O Si Si O Si Si O O O O O O O O Si Si O Si O O Si O Si O O O O O O O O O Si Si Si Si O Si O O O O O O O O O Si Si Si O O Si O Si Si Si O O Si O Si O O O O O O O O Si O O O O Hf O Hf Hf O O Hf O O Hf O O O O O O O O O Hf O O O O Hf Hf O Hf Hf Hf O O Hf O Hf O O Hf Hf Hf O Hf O Hf Hf O Hf O O O O O O O O O O O O Hf O O Hf O O Hf Hf O O Pr O Pr Dy Dy O O O O Dy O O O Pr O O Dy O O Pr", "tags": "00111101010010011110101010000111100000111001111110000100010111100000100121211221211121122222111212121221122221222221121211111112212111122221121211111111111111111111", "positions_angstrom": [[3.792, 8.636, 7.545], [7.759, 6.128, 5.812], [9.583, 1.238, 9.358], [4.862, 9.238, 12.046], [10.416, 8.802, 8.795], [2.233, 9.129, 10.849], [2.529, 9.743, 5.616], [4.526, 5.103, 9.767], [0.84, 8.974, 7.419], [9.584, 7.404, 8.814], [9.82, 1.981, 7.947], [0.315, 0.647, 5.927], [0.878, 8.73, 10.063], [5.934, 2.507, 5.521], [5.158, 8.145, 8.286], [5.444, 0.242, 11.836], [9.747, 3.621, 11.596], [3.196, 1.017, 8.968], [4.158, 1.214, 12.19], [5.305, 6.587, 7.904], [0.219, 2.302, 11.929], [7.894, 6.068, 7.423], [5.477, 4.114, 10.657], [7.062, 10.428, 5.476], [5.989, 3.003, 9.619], [6.581, 5.103, 5.364], [7.075, 1.338, 7.674], [5.059, 8.904, 5.238], [7.426, 7.683, 5.403], [5.507, 8.295, 9.814], [3.159, 7.77, 10.793], [6.04, 0.556, 10.332], [8.449, 3.695, 10.619], [0.003, 4.905, 5.951], [1.467, 10.311, 6.7], [2.9, 5.617, 5.745], [6.392, 8.9, 7.543], [5.436, 4.038, 5.829], [4.422, 3.652, 11.797], [5.32, 6.67, 12.016], [8.345, 2.17, 9.993], [0.161, 3.307, 5.797], [8.515, 2.015, 5.624], [7.04, 4.329, 11.358], [1.881, 9.561, 12.33], [0.19, 1.398, 10.55], [3.024, 2.307, 9.956], [7.525, 9.545, 13.607], [6.057, 1.523, 8.977], [7.073, 1.446, 6.055], [10.377, 5.223, 7.549], [4.625, 1.343, 8.253], [3.629, 8.592, 5.909], [8.757, 4.912, 9.61], [6.535, 8.962, 5.904], [9.963, 1.967, 6.327], [4.356, 5.309, 8.168], [1.823, 2.641, 12.182], [9.2, 5.596, 5.229], [3.313, 2.466, 11.547], [3.075, 10.225, 9.931], [4.738, 7.851, 11.146], [9.456, 10.143, 9.014], [1.372, 5.433, 5.277], [4.016, 4.548, 5.158], [2.956, 5.472, 7.37], [5.168, 4.098, 7.444], [2.117, 0.875, 7.774], [10.148, 1.774, 13.302], [3.246, 7.139, 5.337], [9.157, 5.873, 8.402], [6.607, 0.332, 12.993], [4.19, 7.332, 23.277], [4.21, 3.712, 19.623], [0.692, 10.146, 23.232], [6.0, -0.095, 19.22], [0.609, 9.034, 19.62], [0.692, 3.526, 21.742], [4.192, 8.778, 21.755], [9.64, 3.903, 17.553], [5.944, 4.941, 21.26], [2.442, 4.958, 19.199], [9.505, 9.236, 17.444], [9.666, 6.288, 13.553], [4.191, 3.525, 21.744], [9.099, 6.731, 18.132], [6.784, 9.148, 15.035], [5.944, 10.191, 21.27], [0.691, 4.892, 23.217], [7.69, 10.145, 23.231], [7.694, 4.892, 23.217], [2.442, 4.94, 21.261], [7.683, 4.197, 19.469], [5.895, 1.272, 17.698], [2.403, 10.314, 19.112], [7.689, 2.088, 23.273], [5.694, 9.327, 17.392], [7.689, 7.332, 23.276], [2.544, 3.813, 17.556], [5.941, 6.188, 22.847], [5.777, 0.386, 15.806], [4.19, 2.086, 23.275], [0.692, 8.779, 21.757], [0.735, 2.487, 17.749], [9.584, 5.108, 19.094], [2.442, 2.411, 21.46], [9.442, 7.665, 21.465], [7.692, 8.779, 21.756], [9.44, 10.192, 21.275], [5.816, 5.101, 19.126], [5.941, 7.665, 21.464], [2.441, 10.192, 21.273], [9.441, 6.186, 22.847], [9.44, 0.944, 22.856], [2.441, 6.187, 22.847], [6.204, 6.767, 18.171], [0.473, 7.837, 17.737], [0.692, 2.088, 23.272], [9.452, -0.052, 19.098], [5.941, 0.94, 22.854], [4.016, 6.735, 16.262], [9.767, 1.017, 15.173], [2.43, 8.735, 17.782], [4.286, 9.011, 19.647], [0.728, 3.734, 19.6], [0.634, 2.542, 15.704], [7.778, 1.125, 19.331], [9.441, 2.413, 21.462], [4.196, 10.144, 23.229], [3.963, 6.239, 19.154], [4.193, 4.891, 23.217], [0.567, 7.108, 15.968], [0.952, 6.214, 18.885], [0.74, 1.042, 19.28], [4.296, 7.781, 17.895], [9.442, 4.94, 21.26], [5.94, 2.412, 21.461], [7.69, 3.527, 21.743], [2.442, 7.666, 21.465], [5.706, 3.922, 17.512], [4.149, 2.38, 17.92], [2.441, 0.942, 22.855], [7.634, 9.068, 19.462], [0.692, 7.332, 23.276], [0.484, 8.395, 13.841], [7.559, 8.345, 12.575], [4.328, 7.844, 14.193], [2.573, 1.435, 14.966], [7.754, 2.544, 17.629], [0.868, -0.12, 15.176], [2.823, 3.692, 14.478], [4.137, 10.142, 14.929], [2.481, 1.204, 17.408], [7.639, 8.081, 17.236], [6.221, 6.049, 14.528], [2.308, 6.848, 13.853], [9.604, 1.273, 17.383], [4.673, 4.568, 15.374], [7.613, 1.408, 15.627], [4.107, 0.998, 19.399], [7.553, 6.256, 12.922], [9.02, 9.948, 14.024], [4.551, 2.114, 15.832], [0.962, 5.141, 14.643]]}, "notes_on_the_results": {"known_limit": "Where our DFT code holds a lanthanide's 4f shell in the core, it uses pslibrary's PAW files with an added f projector. That projector was set by agreement with VASP, so a repeat in VASP isn't wholly independent. "}, "run_times": ["melt and quench of 2 cells with the learned potential PET-MAD, 64 runs (164 atoms): 3,172 to 6,674 s each on 4 vCPUs (AMD EPYC, Intel Xeon).", "r²SCAN relaxation in our DFT code, 128 runs (164 atoms): 151 to 1,107 s each on 16 vCPUs (AMD EPYC, Intel Xeon).", "HSE06 single point in our DFT code, 4 runs (164 atoms): 592 to 872 s each on 16 vCPUs (AMD EPYC, Intel Xeon)."]}